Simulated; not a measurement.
{"conductor": "Pd2Al3 (D513)", "space_group": "P-3m1 (164)", "shape": "a free-standing (11-20) film", "atoms_in_the_bare_cut's_repeat": "Al15Pd10", "nominal_thickness_nm_at_r²SCAN's_lattice": 1.05, "series": ["The (11-20) films of Pd2Al3 (D513)", "Conductors' bare films of about 1.15 nm in thickness"], "about": "The ballistic conductance counts the channels that are open along the current, with the atoms at rest. It's the most that this perfect periodic structure could pass, with ideal contacts, and isn't a resistivity: a real line conducts far less once it's longer than a mean free path, and roughness can scatter its surface's states most.", "method": "Plane-wave PAW DFT in VASP, in r²SCAN, PBEsol, RPBE and PBEsol+SOC, at 450 eV, with the datasets Al and Pd, about 15 Å of vacuum and no dipole correction. The structure is r²SCAN's, and in PBEsol and RPBE it's scaled evenly to that method's own bulk volume, without being relaxed again. PBEsol+SOC adds spin–orbit coupling to PBEsol's converged potential, without further self-consistency. The self-consistent run, which gives the work function, has a Gaussian smearing of 0.06 eV, and k-points that span 60 Å or more. In its fixed potential we took the bands and their slopes at 126 k-points in r²SCAN. Our own script then continued each level linearly across its cell of that mesh, found the chemical potential at 300 K, and averaged the number of open channels over the electrons' energies. The bulk's values are calculated likewise, along the same direction. The nominal thickness is that of a layer that holds the conductor's atoms at the bulk's mean volume for an atom. The excess energy is at 0 K, over as much of the bulk crystal as its atoms make. 1 fΩ m² is 10⁻¹⁵ Ω m², and one quantum is 77.5 µS.", "structure_found_by": "It's a flat cut through the crystal. It keeps r²SCAN's bulk lattice along its plane, in the shortest repeat. PBEsol relaxed all its atoms, both as cut and from a shaken start with no symmetry. The shaken one ended no lower, to within 8 meV, so r²SCAN then relaxed the other. Longer repeats and other packings weren't searched, so it needn't be the lowest form, and a real film might reconstruct or break up. r²SCAN's relaxation has 0.1 eV of smearing, and k-points that span 40 Å or more. With those it also tried a start with parallel moments and one with mixed signs. No moment of 0.1 μB stayed that lowers the cell by 3 meV, so the final runs start with no spin.", "tests": "Our sums gave free electrons' exact conductance within 1% in one, two and three dimensions, but they can miscount at a node or a small gap, usually upwards, unless the mesh there is very fine. Several metals' bulk conductances are within about 1% of those that a second code, our DFT code, gave by another method, and CoSi's and CuAl2's within 3%. A finer mesh moved most tested bulks' by at most about 1%. In seven films, of Cu, Ru, Mo, NiAl, MoP, CoSi and NbAs, a cutoff of 600 eV, 5 Å more vacuum, denser k-points or a finer mesh for the bands moved r²SCAN's conductance by at most 1.1%, its excess energy by 0.4% and its work function by 0.03 eV (0.7%). ", "lab_check": "The conductance hasn't been checked against measurements. The work functions missed our check, on 24 clean faces of ten elements, in films of 1.5 nm or more, against Derry, Kern and Worth's recommended values (as arXiv:1902.07811 quotes them). On average r²SCAN's were 0.28 eV (5.9%) off, PBEsol's 0.20 eV (4.2%) and RPBE's 0.41 eV (8.7%), mostly too low, where our mark was 5%. Their changes between faces were 38 to 43% off, against a mark of 35%, though about 89% had the right sign.", "results": {"r²SCAN": {"ballistic_conductance_along": {"[0001]": {"in_quanta_of_2e2_over_h_per_nm_of_width": 6.18, "per_area_of_the_cross_section_per_fOhm_m2": 0.454, "the_bulk's_per_fOhm_m2": 0.435, "over_the_bulk's": 1.04, "quanta_with_the_chemical_potential_shifted_by_eV": {"-0.2": 8.01, "-0.1": 7.21, "+0.1": 6.03, "+0.2": 5.92}, "conductivity_over_the_bulk's_if_all_states_had_one_lifetime": 0.82}, "[1-100]": {"in_quanta_of_2e2_over_h_per_nm_of_width": 6.56, "per_area_of_the_cross_section_per_fOhm_m2": 0.482, "the_bulk's_per_fOhm_m2": 0.548, "over_the_bulk's": 0.88, "quanta_with_the_chemical_potential_shifted_by_eV": {"-0.2": 8.03, "-0.1": 7.3, "+0.1": 6.23, "+0.2": 6.14}, "conductivity_over_the_bulk's_if_all_states_had_one_lifetime": 0.535}}, "density_of_states_at_the_chemical_potential_per_eV_and_atom_of_the_conductor": 0.295, "the_bulk's_density_of_states": 0.22, "work_function_eV": 4.8, "excess_energy_eV_per_atom": 0.281, "excess_energy_per_nominal_surface_J_m2": 1.49}, "PBEsol": {"lengths_scaled_by": 0.9976, "ballistic_conductance_along": {"[0001]": {"in_quanta_of_2e2_over_h_per_nm_of_width": 6.36, "per_area_of_the_cross_section_per_fOhm_m2": 0.468, "the_bulk's_per_fOhm_m2": 0.46, "over_the_bulk's": 1.02, "quanta_with_the_chemical_potential_shifted_by_eV": {"-0.2": 8.26, "-0.1": 7.58, "+0.1": 6.06, "+0.2": 6.06}, "conductivity_over_the_bulk's_if_all_states_had_one_lifetime": 0.794}, "[1-100]": {"in_quanta_of_2e2_over_h_per_nm_of_width": 6.88, "per_area_of_the_cross_section_per_fOhm_m2": 0.507, "the_bulk's_per_fOhm_m2": 0.57, "over_the_bulk's": 0.889, "quanta_with_the_chemical_potential_shifted_by_eV": {"-0.2": 8.31, "-0.1": 7.65, "+0.1": 6.44, "+0.2": 6.23}, "conductivity_over_the_bulk's_if_all_states_had_one_lifetime": 0.543}}, "density_of_states_at_the_chemical_potential_per_eV_and_atom_of_the_conductor": 0.333, "the_bulk's_density_of_states": 0.239, "work_function_eV": 4.78, "excess_energy_eV_per_atom": 0.287, "excess_energy_per_nominal_surface_J_m2": 1.53}, "RPBE": {"lengths_scaled_by": 1.014, "ballistic_conductance_along": {"[0001]": {"in_quanta_of_2e2_over_h_per_nm_of_width": 6.23, "per_area_of_the_cross_section_per_fOhm_m2": 0.452, "the_bulk's_per_fOhm_m2": 0.456, "over_the_bulk's": 0.991, "quanta_with_the_chemical_potential_shifted_by_eV": {"-0.2": 8.13, "-0.1": 7.2, "+0.1": 6.22, "+0.2": 6.12}, "conductivity_over_the_bulk's_if_all_states_had_one_lifetime": 0.775}, "[1-100]": {"in_quanta_of_2e2_over_h_per_nm_of_width": 6.55, "per_area_of_the_cross_section_per_fOhm_m2": 0.475, "the_bulk's_per_fOhm_m2": 0.56, "over_the_bulk's": 0.848, "quanta_with_the_chemical_potential_shifted_by_eV": {"-0.2": 8.01, "-0.1": 7.1, "+0.1": 6.28, "+0.2": 5.87}, "conductivity_over_the_bulk's_if_all_states_had_one_lifetime": 0.519}}, "density_of_states_at_the_chemical_potential_per_eV_and_atom_of_the_conductor": 0.335, "the_bulk's_density_of_states": 0.251, "work_function_eV": 4.57, "excess_energy_eV_per_atom": 0.229, "excess_energy_per_nominal_surface_J_m2": 1.18}, "PBEsol+SOC": {"lengths_scaled_by": 0.9976, "ballistic_conductance_along": {"[0001]": {"in_quanta_of_2e2_over_h_per_nm_of_width": 6.12, "per_area_of_the_cross_section_per_fOhm_m2": 0.451, "the_bulk's_per_fOhm_m2": 0.449, "over_the_bulk's": 1.0, "quanta_with_the_chemical_potential_shifted_by_eV": {"-0.2": 8.02, "-0.1": 7.29, "+0.1": 5.94, "+0.2": 6.05}, "conductivity_over_the_bulk's_if_all_states_had_one_lifetime": 0.771}, "[1-100]": {"in_quanta_of_2e2_over_h_per_nm_of_width": 6.32, "per_area_of_the_cross_section_per_fOhm_m2": 0.466, "the_bulk's_per_fOhm_m2": 0.567, "over_the_bulk's": 0.822, "quanta_with_the_chemical_potential_shifted_by_eV": {"-0.2": 7.79, "-0.1": 7.07, "+0.1": 5.93, "+0.2": 5.74}, "conductivity_over_the_bulk's_if_all_states_had_one_lifetime": 0.479}}, "density_of_states_at_the_chemical_potential_per_eV_and_atom_of_the_conductor": 0.33, "the_bulk's_density_of_states": 0.239}}, "agreement_on_the_conductance_per_area": {"[0001]": {"range_across_methods_as_percent_of_their_mean": 4, "it_is": "within 3% of the bulk's in at least one method"}, "[1-100]": {"range_across_methods_as_percent_of_their_mean": 9, "it_is": "below the bulk's in every method"}}, "inside_the_film": {"about": "In r²SCAN. The shares of the conductance along [0001] weigh each state by its projections on the atoms' spheres, which favour d orbitals.", "layers": 5, "spacings_of_the_top_layers_in_the_bulk_and_here_A": [[2.109, 2.067], [2.109, 2.108], [2.109, 2.108]], "percent_of_the_conductance_by_layer_from_the_top": [["Al3Pd2", 22.6], ["Al3Pd2", 19.1], ["Al3Pd2", 16.7], ["Al3Pd2", 19.1], ["Al3Pd2", 22.6]]}, "structure_in_r²SCAN": {"repeat_A": [[5.1589, 0.0, 0.0], [0.0, 7.3066, 0.0]], "currents'_directions": {"[0001]": [1.0, 0.0, 0.0], "[1-100]": [0.0, 1.0, 0.0]}, "atoms_A": [["Pd", 4.371, 4.89, 7.54], ["Pd", 0.788, 2.416, 7.54], ["Al", 1.82, 4.805, 7.541], ["Al", 3.339, 2.502, 7.541], ["Al", 0.0, 0.0, 7.464], ["Pd", 4.335, 1.202, 9.642], ["Pd", 0.824, 6.105, 9.642], ["Al", 1.821, 1.224, 9.549], ["Al", 3.338, 6.082, 9.549], ["Al", 0.0, 3.653, 9.578], ["Pd", 4.341, 4.859, 11.7], ["Pd", 0.817, 2.448, 11.7], ["Al", 1.841, 4.872, 11.7], ["Al", 3.318, 2.434, 11.7], ["Al", 0.0, 0.0, 11.7], ["Pd", 4.335, 1.202, 13.758], ["Pd", 0.824, 6.105, 13.758], ["Al", 1.821, 1.224, 13.851], ["Al", 3.338, 6.082, 13.851], ["Al", 0.0, 3.653, 13.822], ["Pd", 4.371, 4.89, 15.86], ["Pd", 0.788, 2.416, 15.86], ["Al", 1.82, 4.805, 15.859], ["Al", 3.339, 2.502, 15.859], ["Al", 0.0, 0.0, 15.936]]}, "run_times": ["r²SCAN relaxation of a bulk crystal, in VASP, 2 runs (5 atoms): 88 to 93 s each on 16 vCPUs (AMD EPYC, Intel Xeon).", "r²SCAN bands of a bulk crystal, in VASP (5 atoms): 320 s on 32 vCPUs (AMD EPYC).", "PBEsol relaxation of a bulk crystal, in VASP, 2 runs (5 atoms): 19 to 89 s each on 16 vCPUs (AMD EPYC).", "PBEsol bands of a bulk crystal, in VASP (5 atoms): 315 s on 32 vCPUs (Intel Xeon).", "RPBE relaxation of a bulk crystal, in VASP, 2 runs (5 atoms): 21 to 83 s each on 16 vCPUs (AMD EPYC).", "RPBE bands of a bulk crystal, in VASP (5 atoms): 164 s on 32 vCPUs (AMD EPYC).", "PBEsol bands with spin–orbit coupling of a bulk crystal, in VASP (5 atoms): 662 s on 32 vCPUs (AMD EPYC).", "PBEsol relaxation of a film, in VASP, 2 runs (25 atoms): 508 to 716 s each on 32 vCPUs (AMD EPYC, Intel Xeon).", "r²SCAN relaxation of a film, in VASP (25 atoms): 873 s on 32 vCPUs (Intel Xeon).", "r²SCAN single point of a film, in VASP, 2 runs (25 atoms): 1,180 to 1,301 s each on 32 vCPUs (AMD EPYC, Intel Xeon).", "r²SCAN bands of a film, in VASP (25 atoms): 1,930 s on 32 vCPUs (AMD EPYC).", "r²SCAN single point of a bulk crystal, in VASP (5 atoms): 717 s on 16 vCPUs (Intel Xeon).", "PBEsol bands of a film, in VASP (25 atoms): 1,167 s on 32 vCPUs (AMD EPYC).", "PBEsol single point of a bulk crystal, in VASP (5 atoms): 426 s on 16 vCPUs (AMD EPYC).", "RPBE bands of a film, in VASP (25 atoms): 1,349 s on 32 vCPUs (AMD EPYC).", "RPBE single point of a bulk crystal, in VASP (5 atoms): 157 s on 16 vCPUs (Intel Xeon).", "PBEsol bands with spin–orbit coupling of a film, in VASP (25 atoms): 3,884 s on 32 vCPUs (Intel Xeon)."]}